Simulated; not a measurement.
{"material": "amorphous SiO₂/largely crystalline HfO₂ with an oxide layer of 50% Eu and 50% Rb", "family": "dipole layers between amorphous silica and largely crystalline hafnia", "design": {"dopant": "Eu", "codopant": "Rb", "share": 50}, "added_cations_1e14_per_cm2": {"Eu": 3.63, "Rb": 3.63}, "method": "Learned potentials made this structure. NEP89 quenched the two films, and PET-MAD relaxed them, and then, with every mass set to 25 u, melted the middle of the stack at 5000 K, held it at 3200 K for 4.5 ps, cooled it to 1400 K in 9 ps and then to 100 K, and relaxed it. r²SCAN in VASP at 420 eV (PAW, Γ point, dipole correction) then relaxed it for up to 12 steps, towards 0.12 eV/Å. Atoms tagged 0 stayed where the potentials put them, and those tagged 2 moved as one body. A threshold shift is the vacuum step of a blank, which is the same stack with a layer of HfO₂, less this stack's. The learned potential is poor for open 4f shells, so it melted Y in place of Eu, and only the DFT relaxation tells the two apart. There Eu is trivalent, with its 4f electrons held in the core, so their levels are left out of the gap. Our DFT code has no PAW file of Eu, Gd or Yb with 4f in the core, so VASP calculated these cells. The undoped ones are our DFT code's.", "check_against_measurements": {"summary": "This method missed its check against measured shifts twice. At first, against the stack with no layer, only three of La, Al, Y, Mg and Sc had the right sign, where four were asked. The blank was brought in after that, and Ti, Ta, Sr and three lanthanides were tried, the last with Y standing in for them in the melt. Differences between layers were then 0.32 V off (root mean square), where 0.25 was allowed and predicting no change gives 0.44. Against the blank, ten of the 11 shifts were too negative, and two of the three measured as positive weren't reproduced. The most negative shift was about twice the largest reported for it, and for the four new elements with negative measured shifts, differences were no better than predicting none. So the check supports a large change's direction, and not its size. Most measured doses are unknown, and two values are inferred from abstracts. The other elements, and the gap, thickness and energy, are unchecked.", "properties": {"threshold shift": {"bar": "missed, with differences between layers 0.32 V off, where 0.25 was allowed and predicting no change gives 0.44, and two of three measured positive shifts not reproduced", "least_change_taken_as_resolved": "0.75 V"}}}, "limits": "There is no silicon channel, gate metal or fixed charge, and the layer was put at the interface by hand. The potentials have no explicit long-range electrostatics. PET-MAD's energies favour large dipoles more than r²SCAN's do, so it probably exaggerates differences between layers. The slab's free faces can set its gap. The melt's height is fixed by an assumed volume for each oxide, which the added thickness mostly repeats.", "zero_of_the_shifts": "The blank only adds HfO₂ to HfO₂, which should shift nothing, yet its vacuum step lies 0.26 ± 0.05 V from that of the stack with no layer, for an unknown cause. So the zero of these shifts is unsure by about that much, and those from the blank were mostly more negative than the measured ones.", "cells": 124, "threshold_shift_V": {"mean": -1.35, "standard_error": 0.097}, "added_thickness_angstrom": {"mean": 2.817, "standard_error": 0.025}, "slab_gap_r2SCAN_plus_HSE06_opening_eV": {"mean": 4.49, "standard_error": 0.054}, "energy_per_cation_from_crystalline_oxide_eV": {"mean": -1.07, "standard_error": 0.033}, "single_cells_shifts_V": [-0.88, -2.03, -1.2, -2.06, -1.47, 0.54, -1.89, -1.65, -2.56, -1.65, -1.01, -2.76, -0.96, -2.91, -1.44, -1.59, -3.31, -1.24, -0.0, -3.18, -1.47, 0.02, -0.59, -4.4, -0.12, -1.68, -2.07, 0.12, -1.89, -0.94, -1.44, -0.72, 0.67, -0.83, -2.66, -0.0, -1.38, -1.39, -1.69, 0.38, -0.14, -0.78, -1.24, -1.4, 0.24, -0.47, -1.15, -2.98, -0.87, -1.56, -0.25, -0.16, 0.85, -1.7, -1.58, -0.57, -0.55, -1.93, -1.78, -0.26, -0.17, -1.11, -1.54, -1.45, -1.39, -2.79, -2.73, -1.16, 0.55, 0.39, -0.96, -2.95, -3.68, -1.05, 0.79, -2.69, -1.54, -2.52, -1.59, -2.63, -2.36, -0.6, -1.33, -1.69, -1.36, -2.78, -0.74, -0.92, -2.2, 0.33, -0.12, -1.17, -0.23, -2.74, -0.7, -3.79, -2.53, -2.57, -1.6, -2.01, -0.46, -1.44, -1.05, -1.68, -0.92, -1.99, -1.25, -2.46, -2.55, -0.55, -0.42, -2.4, -0.58, -0.48, -1.47, -1.64, 0.91, -1.9, 0.32, -3.77, -1.83, -1.77, -2.17, -0.85], "report": "Means over 124 cells, each ± its standard error. Learned potentials melted, quenched and relaxed them, and r²SCAN relaxed their middles further.\nLeft out: 3 because an atom of the melt reached an outer face; 1 because the run crashed or passed its time limit.\nThreshold shift from the blank: −1.35 ± 0.10 V. Single cells scatter by 1.08 V, with quartiles of −2.00, −1.40 and −0.59 V.\nThat is a dipole of −0.49 ± 0.04 D for each added cation, counted positive where the hafnia's side is positive.\nFrom the stack with no layer, the shift would be −1.09 ± 0.10 V. The check against measurements didn't settle which zero is better.\nFormal ionic charges on the same atoms, with no electronic screening, would give −1.53 ± 0.37 V from the blank.\nNo measured shift was compared for Eu.\nNo measured shift was compared for Rb.\nEu: effective coordination number 5.2, with Eu–O bonds of 2.29 Å. Of its oxygens, 38% also bind Si and 64% Hf. Its depths have a standard deviation of 1.9 Å.\nRb: effective coordination number 5.9, with Rb–O bonds of 2.95 Å. Of its oxygens, 65% also bind Si and 40% Hf. Its depths have a standard deviation of 2.2 Å.\nAgainst the stack with no layer, Si–O–Si bridges change by −0.2 ± 0.2 a cell, and oxygens on just one Si by +0.6 ± 0.3. Against the blank, whose HfO₂ itself opens about two bridges, they change by +1.8 ± 0.2 and −3.5 ± 0.3.\nThickness added to the stack with no layer: +2.82 ± 0.02 Å. The melt was held 2.83 Å taller, by an assumed 39.0 Å³ for each added cation with its oxygen, so this thickness mostly repeats an input.\nGap of the whole slab: 4.49 ± 0.05 eV, against 5.10 in the blank. It is r²SCAN's mean of 3.57 eV, plus the 0.92 eV that HSE06 adds in 4 of the cells.\nIn r²SCAN the highest filled state lies 91% on O, with 20% in the two unmelted outer layers. In r²SCAN the lowest empty state lies 37% on O, 31% on Hf, 19% on Si, 10% on Eu, with 55% in the two unmelted outer layers. A state's shares are of its weight inside VASP's PAW spheres, and another division would give other shares.\nEnergy to take in a cation from Eu₂O₃ (space group 206, relaxed in r²SCAN in VASP) and Rb₂O (space group 225, relaxed in r²SCAN in VASP): −1.07 ± 0.03 eV. It includes what the fast quench leaves in the glass.\nThe learned potential is poor for open 4f shells, so it melted Y in place of Eu, and only the DFT relaxation tells the two apart. The undoped ones are our DFT code's.\nr²SCAN's root mean square force on the melted atoms was 0.43 eV/Å before it relaxed them. The largest force left in a cell has a median of 0.16 eV/Å, and is at most 1.08.", "run_times": ["melt and quench of 2 cells with the learned potential PET-MAD, 64 runs (160 atoms): 1,997 to 6,272 s each on 4 vCPUs (AMD EPYC, Intel Xeon).", "r²SCAN relaxation in VASP, 124 runs (160 atoms): 859 to 5,820 s each on 16 vCPUs (AMD EPYC, Intel Xeon).", "HSE06 single point in VASP, 4 runs (160 atoms): 1,174 to 1,704 s each on 16 vCPUs (AMD EPYC).", "r²SCAN relaxation in VASP, with no result as it passed its time limit: 24,004 s on 16 vCPUs (AMD EPYC)."]}